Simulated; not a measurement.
{"property": "formation energy and charge levels of a defect in a 2D semiconductor or insulator", "host": "monolayer MoS₂ (2H) under 4% biaxial tension", "formula": "MoS2", "defect": "Cr on a site of Mo", "symbol": "Cr_Mo", "series": ["Atoms on a site of Mo, in monolayer MoS₂ under 4% biaxial tension, with what is put in changing", "Cr_Mo in monolayer MoS₂, with the biaxial strain changing"], "method": "Plane-wave PAW DFT in our DFT code, on a free-standing monolayer that repeats only in its plane, with no symmetry and no vibrations. r²SCAN+rVV10 made 67 rough relaxations in a cell of 48 sites at one k-point, from different sites, remade bonds, random moves and net spins, and from the lowest neutral shapes among 120 relaxations in a learned potential. The search had no starts from the learned potential PET-MAD. In 3,051 other cases its starts gave a neutral form over 0.1 eV (4% of a typical gap) below the other first starts' in 1.0%, and such a form of another defect in 2.4%. That test covered only neutral states. r²SCAN+rVV10 relaxed the lowest few at each charge in the main cell of 108 sites at Γ, and HSE06, which has no dispersion here, relaxed the lowest few of those, and each charge's shape at the next. r²SCAN+rVV10 also tried HSE06's lowest. rev-vdW-DF2 relaxed only r²SCAN+rVV10's lowest, or failing that HSE06's. Each of these three functionals has its own lattice, which is strained and held. Forces were brought under 0.025 eV/Å. The charges from −2 to +2 were tried. The screened hybrid is a single point on HSE06's structure. It is r²SCAN with a share of exact exchange that follows the sheet's calculated screening, from 5% at short range to 100% at long range. Spin–orbit coupling is only in the values that name it, which are single points with any moment along the normal. Each listed charge's lowest state in the main cell was tested by our DFT code's search for lower electronic states. A charged cell is corrected to a lone defect by our own form of the dielectric-slab correction (after Komsa and others, Phys. Rev. X 4, 031044), with r²SCAN+rVV10's static polarisabilities and the far atoms' potentials.", "lab_check_and_known_error": "This kind missed its lab check for levels, sites and ionisation energies, and passed it for the type of doping. The levels were measured by tunnelling in Mo and W dichalcogenides on substrates, while these sheets are free, and are themselves uncertain by 0.1 to 0.35 eV. With spin–orbit shifts added, HSE06's one-electron levels missed 21 measured depths by 0.30 eV on average (14% of the gap, against a mark of 10%), mostly by being shallower, and ordered 87% of clearly different pairs rightly. Its charge transition levels missed 12 by 0.29 eV (15%), the screened hybrid's by 0.27 (14%), and both ordered only 55% rightly. HSE06 had the measured type of doping in 24 of 26 cases, and the site, shape or spin in 10 of 14, some of them measured on thicker crystals, and two hosts' ionisation energies missed by 3% on average. Before doubtful measurements were set aside those were 25 of 29, 10 of 15 and, for three hosts, 6%. No formation energy was checked against a measurement. In r²SCAN+rVV10, and mostly in Mo and W dichalcogenides, a cell about twice as large moved formation energies and levels by 0.02 eV on average (under 1% of the mean energy or gap), though a shallow carrier's can move by 0.2. In that functional VASP repeated 49 formation energies to 0.02 eV on average (0.7% of their mean size), and 99 levels to under 0.01 eV (0.3% of the gap). In 59 cases from across this kind, a search with three times the starts found an HSE06 state that was over 0.1 eV lower (4% of a typical gap) at 10 of 195 charges, by up to 0.85 eV, though at none in a Mo or W dichalcogenide.", "definitions": "A defect counts as named while its guests stay near their sites and no other atom leaves its own by most of a bond. Other defects of the same atoms, such as swaps, weren't searched in full. Charge transition levels are thermodynamic, between the lowest shapes and spins found at each charge, and include the weakly screened energy of charging a sheet in vacuum. Of the band gaps, only the screened hybrid's and G₀W₀'s have that energy too, so a level just beyond another method's edge (a negative depth) can be inside a free sheet's gap. The screened hybrid's depths can be a few tenths of an eV too large, as its gap is mostly wider than G₀W₀'s and lacks spin–orbit coupling. A substrate or a dielectric would narrow the gap, and make donors and acceptors shallower. A carrier spreads over the cell if its mean weight on the outer half of the atoms is over 60% of that on all. A charge that is only such a carrier isn't counted, and a method that doesn't hold a charge has no value for its levels. A defect that is positive at mid-gap acts as a donor, and one that is negative as an acceptor, while a neutral one may still be a deep trap. There two charges are given where a level lies within 0.1 eV, and a neutral defect's spread carrier counts as given up. The screening length is 2π times the in-plane polarisability. One-electron levels are Kohn–Sham eigenvalues above that method's valence band, aligned by the far atoms with no charge correction. They're among the ten bands on either side of the last filled one, less those that spread over the cell. Without spin or spin–orbit coupling each holds two electrons. HSE06's solid reservoirs have r²SCAN+rVV10's cells, which are scaled to its own minimum unless they hold layers, chains or molecules. In a limit that is rich in one of the host's elements, the monolayer sets the other's, and no further compound is considered. A method in which the monolayer is unstable against its elements has no such limits. Heights count from the bent sheet, and nearest atoms are in Å from the defect's middle, with z along the normal. Moments are Hirshfeld's. A small v is a vacancy.", "notes": ["The functionals differ over magnetic metals, and HSE06 suits them least, so formation energies from metallic Cr are less sure, though the levels don't rest on that. In HSE06, r²SCAN+rVV10 and rev-vdW-DF2 that metal has 3.2, 2.4 and 0.7 μB, and a cohesion of 2.8, 3.7 and 4.3 eV an atom.", "Cr_Mo(0) has opposed moments in HSE06, which favours them, so it may be a broken-symmetry stand-in for the true spin state. Its largest moment is 2.4 μB there, and 1.7 in r²SCAN+rVV10.", "Cr_Mo(0) ended with other moments in rev-vdW-DF2 than it started with.", "Cr_Mo(-1) has opposed moments in HSE06, which favours them, so it may be a broken-symmetry stand-in for the true spin state. Its largest moment is 2.4 μB there, and 1.8 in r²SCAN+rVV10.", "Cr_Mo(-1) ended with other moments in rev-vdW-DF2 than it started with.", "At the charge +2, r²SCAN+rVV10 didn't hold a further hole at the defect.", "At the charge +1, HSE06 didn't hold a further hole at the defect.", "In r²SCAN+rVV10 the level to the charge -2 lies well inside the conduction band, and isn't listed.", "In HSE06 the charge -1 is stable over less than 0.15 eV, which is within the method's error."], "host_values": {"lattice_constants_Å": {"HSE06": [3.276], "r²SCAN+rVV10": [3.299], "rev-vdW-DF2": [3.297]}, "bonds_in_HSE06_Å": {"Mo–S": [2.42]}, "band_gap_eV": {"HSE06": 1.29, "screened hybrid": 1.76, "r²SCAN+rVV10": 0.88, "rev-vdW-DF2": 0.9, "r²SCAN+rVV10 with spin–orbit coupling": 0.88}, "valence_band_from_the_vacuum_eV": {"HSE06": -6.16, "screened hybrid": -6.36, "r²SCAN+rVV10": -5.9, "rev-vdW-DF2": -5.94, "r²SCAN+rVV10 with spin–orbit coupling": -5.9}, "static_screening_length_in_r²SCAN+rVV10_Å": 46.4, "formation_energy_eV_per_formula_unit": {"HSE06": -2.77, "r²SCAN+rVV10": -2.63, "rev-vdW-DF2": -2.54}}, "formation_energy_when_neutral_eV": {"from bcc Cr and bcc Mo": {"HSE06": 1.71, "r²SCAN+rVV10": 1.23, "rev-vdW-DF2": 1.0}, "on the two limits": "They are lower bounds, since a guest's own compounds with the host's elements may form first, which can raise them by several eV.", "Mo-rich, with Cr from bcc Cr": {"HSE06": 1.71, "r²SCAN+rVV10": 1.23, "rev-vdW-DF2": 1.0}, "S-rich, with Cr from bcc Cr": {"HSE06": -1.06, "r²SCAN+rVV10": -1.4, "rev-vdW-DF2": -1.54}}, "charge_with_the_Fermi_level_at_mid_gap": {"HSE06": "0", "screened hybrid": "0", "r²SCAN+rVV10": "0", "rev-vdW-DF2": "0"}, "charges_stable_within_the_gap": {"HSE06": [0, -1], "screened hybrid": [0, -1]}, "charge_transition_levels": [{"transition": "(0/-1)", "from_the_vacuum_eV": {"HSE06": -4.96, "screened hybrid": -4.89, "r²SCAN+rVV10": -4.92, "rev-vdW-DF2": -4.84, "r²SCAN+rVV10 with spin–orbit coupling": -4.92}, "above_the_valence_band_eV": {"HSE06": 1.2, "screened hybrid": 1.48, "r²SCAN+rVV10": 0.98, "rev-vdW-DF2": 1.1, "r²SCAN+rVV10 with spin–orbit coupling": 0.98}, "below_the_conduction_band_eV": {"HSE06": 0.09, "screened hybrid": 0.28, "r²SCAN+rVV10": -0.1, "rev-vdW-DF2": -0.19, "r²SCAN+rVV10 with spin–orbit coupling": -0.1}}], "agreement_of_the_methods": "HSE06, r²SCAN+rVV10 and rev-vdW-DF2 agree on the sign of the formation energy from the elements, and span 0.71 eV, or 42% of the largest. HSE06, screened hybrid, r²SCAN+rVV10 and rev-vdW-DF2 agree on its charge at mid-gap. From the vacuum, the 4 functionals' (0/-1) levels span 0.12 eV, or 9% of HSE06's gap.", "states": [{"charge": 0, "method": "HSE06", "net_spin_μB": 0, "structure": "One Cr lies on a site of Mo, with 6 S at 2.39 Å and 6 Mo at 3.31 Å.", "largest_moments_μB": ["Cr 2.39", "Mo -0.33", "Mo -0.33", "Mo -0.32", "Mo -0.32", "Mo -0.32", "Mo -0.32"], "Bader_charges_e": ["Cr +1.28"], "one_electron_levels_in_the_gap_eV": {"HSE06": ["1.15: up, empty, 74% on Mo, 22% on S", "1.29 (×2): up, empty, 52% on Mo, 31% on S, 16% on Cr"], "r²SCAN+rVV10 with spin–orbit coupling": ["0.67: empty", "0.87: empty"]}, "nearest_atoms": ["Cr 0.00 0.00 0.00", "S 0.00 1.88 -1.48", "S -1.63 -0.94 1.48", "S -1.63 -0.94 -1.48", "S 0.00 1.88 1.48", "S 1.63 -0.94 1.48", "S 1.63 -0.94 -1.48", "Mo 3.31 -0.01 0.00", "Mo -1.65 2.87 0.00", "Mo 1.66 -2.86 0.00", "Mo 1.64 2.87 0.00", "Mo -1.66 -2.86 0.00", "Mo -3.31 -0.01 0.00"], "next_states_found": [{"higher_by_eV": {"HSE06": 0.38}, "net_spin_μB": 2, "structure": "One Cr lies 0.15 Å sideways from a site of Mo, with 6 S at 2.37 (×2) and 2.42 (×4) Å and 6 Mo at 3.21 (×2), 3.30 (×2) and 3.48 (×2) Å. Its moments are opposed (a broken-symmetry state), so this isn't a true gap between multiplets."}]}, {"charge": -1, "method": "HSE06", "net_spin_μB": 1, "structure": "One Cr lies 0.12 Å sideways from a site of Mo, with 6 S at 2.37 (×2), 2.39 (×2) and 2.41 (×2) Å and 6 Mo at 3.23 (×2), 3.28, 3.31, 3.43 and 3.46 Å.", "largest_moments_μB": ["Cr 2.43", "Mo 0.43", "Mo -0.34", "Mo -0.33", "Mo -0.31", "Mo -0.28", "Mo -0.26"], "Bader_charges_e": ["Cr +1.30"], "one_electron_levels_in_the_gap_eV": {"HSE06": ["0.43: up, filled, 59% on Mo, 31% on S, 10% on Cr", "1.25: up, empty, 70% on Mo, 23% on S, 6% on Cr", "0.18: down, filled, 62% on Mo, 34% on S"], "r²SCAN+rVV10 with spin–orbit coupling": ["0.13: filled", "0.57: filled", "0.87: empty"]}, "charge_correction_eV": 0.7, "nearest_atoms": ["Cr 0.00 0.00 0.00", "S 0.11 1.92 1.45", "S 0.11 1.92 -1.45", "S 1.70 -0.84 1.46", "S 1.70 -0.84 -1.46", "S -1.60 -0.91 1.50", "S -1.60 -0.91 -1.50", "Mo -1.60 -2.79 0.00", "Mo -3.23 0.04 0.00", "Mo 1.75 -2.77 0.00", "Mo -1.54 2.93 0.00", "Mo 3.43 0.10 0.00", "Mo 1.79 2.97 0.00"], "next_states_found": [{"higher_by_eV": {"HSE06": 0.44}, "net_spin_μB": 3, "structure": "One Cr lies 0.15 Å sideways from a site of Mo, with 6 S at 2.37 (×2), 2.41 (×2) and 2.44 (×2) Å and 6 Mo at 3.18, 3.23, 3.31, 3.44 (×2) and 3.49 Å. Its moments are opposed (a broken-symmetry state), so this isn't a true gap between multiplets."}]}], "run_times": ["r²SCAN+rVV10 single point in our DFT code (48 atoms): 20 s on 4 vCPUs (AMD EPYC).", "r²SCAN+rVV10 rough relaxations of the search, up to eight in turn, in our DFT code, 17 runs (48 atoms): 44 to 1,303 s each on 4 vCPUs (AMD EPYC 9755).", "relaxations with a learned potential, and not DFT (48 atoms): 4 s on one shared H100.", "r²SCAN+rVV10 single point in our DFT code, 4 runs (108 atoms): 23 to 134 s each on 16 vCPUs (AMD EPYC, AMD EPYC 9755).", "r²SCAN+rVV10 relaxation in our DFT code, 8 runs (108 atoms): 160 to 235 s each on 16 vCPUs (AMD EPYC 9755, Intel Xeon 6975P-C).", "HSE06 single point in our DFT code (108 atoms): 11 s on one H200.", "HSE06 relaxation in our DFT code, 7 runs (108 atoms): 12 to 30 s each on one H100.", "HSE06 search for a lower electronic state in our DFT code, 2 runs (108 atoms): 36 to 41 s each on one H100.", "r²SCAN+rVV10 search for a lower electronic state in our DFT code, 2 runs (108 atoms): 428 to 441 s each on 16 vCPUs (AMD EPYC 9755).", "screened hybrid single point in our DFT code (108 atoms): 22 s on one H200.", "screened hybrid single point with a search for a lower electronic state in our DFT code, 2 runs (108 atoms): 66 to 91 s each on one H100.", "rev-vdW-DF2 single point in our DFT code (108 atoms): 31 s on 16 vCPUs (AMD EPYC).", "rev-vdW-DF2 relaxation with a search for a lower electronic state in our DFT code, 2 runs (108 atoms): 222 to 277 s each on 16 vCPUs (AMD EPYC 9755).", "r²SCAN+rVV10 spin–orbit single point in our DFT code (108 atoms): 16 s on one H200.", "r²SCAN+rVV10 spin–orbit single point with a search for a lower electronic state in our DFT code, 2 runs (108 atoms): 30 s each on one H100."]}